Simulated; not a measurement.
{"formula": "Fe2Ni5", "space_group": "C2/c", "property": "plasma frequency and Fermi velocity", "method": {"name": "r²SCAN", "program": "The DFT code and BoltzTraP2 26.3.1", "known_error": "In our tests on 28 metals, its plasma frequencies missed the measured ones by 13% in the median and were mostly too high, most of all in the magnets Fe and FeSn, at 1.7 and 2.6 times the measured."}, "notes": ["The sums over the Fermi surface are at 300 K, without spin–orbit coupling. The plasma frequency is Drude's, unscreened. All electrons are taken to have one mean free path λ, which isn't calculated. Correlations that make electrons heavier are left out.", "These are the figures of the magnetic order that is given, and can change much with that order.", "The remaining notes are on the crystal's structure and ground state.", "r²SCAN puts the magnetic metals Cr, Fe and Co too low in energy beside many of their compounds, so one that has been made can seem unstable, most of all where that element is among its competing phases.", "r²SCAN can give a metal moments that are too large, or that the real one lacks, and can choose the wrong order."], "caution": "Some of these results are doubtful; see the notes after them.", "values": {"plasma_frequency_eV": 5.6, "rms_fermi_velocity_1e5_m_per_s": 3.83, "resistivity_times_mean_free_path_1e-16_ohm_m2": 11.2, "lowest_plasma_frequency_eV": 5.25, "highest_plasma_frequency_eV": 5.8, "resistivity_times_mean_free_path_along_best_axis_1e-16_ohm_m2": 10.4, "resistivity_times_mean_free_path_along_worst_axis_1e-16_ohm_m2": 12.2, "spin_polarisation_of_current_percent": 91}, "structure": {"cell": {"a": 11.104, "b": 4.288, "c": 6.444, "beta": 93.59}, "sites": [["Fe", "8f", 0.0763, 0.1754, 0.1067], ["Ni", "4e", 0, 0.6737, 0.25], ["Ni", "8f", 0.1418, 0.3278, 0.4652], ["Ni", "8f", 0.2137, 0.1703, 0.8203]], "relaxed_in": "r²SCAN", "starting_structure": "a calculated one from the Alexandria database"}, "ground_state": {"method": "r²SCAN", "program": "dft", "energy_above_hull_meV_per_atom": 74, "magnetic_order": "ferromagnetic"}, "notes_on_the_results": {"notes": ["The plasma frequency is 5.80 eV at 25° from [10−1], 5.72 along b and 5.25 at 5° from [101], with a root mean square of 5.60.", "The resistivity times λ is 10.4 × 10⁻¹⁶ Ω m² at 18° from c, 11.1 along b and 12.2 at 18° from the normal to the bc plane, with a harmonic mean of 11.2.", "The mean plasma frequency is 5.48 eV for the majority spin and 1.16 eV for the minority spin, which add in squares. In these sums the two spins have 0.14 and 0.76 states per eV and atom, with root-mean-square velocities of 9.55 and 0.86 × 10⁵ m/s. With one relaxation time, the current's spin polarisation is 91%, in favour of the majority spin.", "A check of the slopes at some points suggests that the interpolation makes the plasma frequency about 4% too low."]}, "run_times": {"this_property": ["r²SCAN single point with band energies, 119 runs (14 atoms, 600 k-points, spin-polarised): from 46 s to 1.7 min (both of those: bands at 272 k-points) on 16 vCPUs, summing to 2.1 h.", "BoltzTraP2, band interpolation and Boltzmann transport, 4 runs (14 atoms, 21 bands): from 32 s (164 irreducible k-points) to 88 s (2,806 irreducible k-points) on 4 vCPUs (AMD EPYC), summing to 3.6 min.", "BoltzTraP2, band interpolation and Boltzmann transport, 2 runs (14 atoms): 3.7 min (20 bands, 7,702 irreducible k-points) and 19 min (21 bands, 16,890 irreducible k-points) on 32 vCPUs.", "Together these used 46 vCPU-hours."]}}